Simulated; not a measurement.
{"formula": "Cu3Al", "space_group": "Pm-3m", "property": "phonon spectrum", "method": {"name": "harmonic phonons by finite displacements in r²SCAN", "program": "The DFT code for the forces and phonopy 4.13 for the interpolation, with our own scripts for the force constants and sums", "known_error": "In our tests on crystals that r²SCAN makes metals without moments, the entropy at 298 K was typically 2% from the measured one and at worst 13% too low (13 crystals), the highest optical frequency at Γ, without any longitudinal shift, typically 4% and at worst 14% (14), and the zone's boundary wasn't tested."}, "notes": ["The force constants are from frozen waves at 6 distinct wavevectors, on a superlattice that is at least 12 Å across.", "The electrons are smeared by 0.15 eV, which weakens any anomaly that comes from the Fermi surface.", "The sums over the modes are given whether or not the crystal survives to each temperature, and leave out anharmonicity, thermal expansion and the electrons' part.", "The k-points can move a metal's low modes far: in our tests a denser mesh raised one by half in one metal, and made a large imaginary one real in another.", "An instability that the Fermi surface causes between the calculated wavevectors could be missed, as could a weak one to a uniform strain.", "The Debye temperature is that of a Debye spectrum with the same mean frequency, and can lie far from the usual one, which rests on the sound waves.", "The dispersion's lines are in the reciprocal axes of the conventional cell, and run from Γ up to the wave that doubles the primitive cell. A point with * is interpolated, which is least sure for the lowest branches, and can make a real mode imaginary."], "structure": {"cell": {"a": 3.642}, "sites": [["Cu", "3c", 0, 0.5, 0.5], ["Al", "1a", 0, 0, 0]], "relaxed_in": "r²SCAN", "starting_structure": "an ordered model of a disordered alloy, made by putting other elements into a structure from the Materials Project or the Crystallography Open Database and relaxing it with the learned potential PET-OMat"}, "values": {"has_imaginary_modes": false, "highest_frequency_cm-1": 314, "optical_frequencies_at_gamma_cm-1": [166, 166, 166, 200, 200, 200, 305, 305, 305], "frequencies_at_zone_boundary_cm-1": {"R": [115, 115, 129, 129, 129, 137, 137, 137, 242, 314, 314, 314], "M": [118, 127, 134, 134, 161, 161, 162, 209, 211, 282, 302, 302], "X": [129, 129, 142, 142, 157, 164, 182, 200, 200, 288, 288, 294]}, "dispersion_cm-1": {"(ζ, 0, 0)": {"ζ = 0": [0, 0, 0, 166, 166, 166, 200, 200, 200, 305, 305, 305], "ζ = 1/8*": [40, 40, 56, 166, 166, 166, 199, 199, 199, 303, 303, 304], "ζ = 1/4*": [78, 78, 107, 163, 164, 164, 194, 197, 197, 297, 297, 302], "ζ = 3/8*": [109, 109, 146, 154, 154, 159, 187, 198, 198, 291, 291, 297], "ζ = 1/2": [129, 129, 142, 142, 157, 164, 182, 200, 200, 288, 288, 294]}, "(ζ, ζ, 0)": {"ζ = 0": [0, 0, 0, 166, 166, 166, 200, 200, 200, 305, 305, 305], "ζ = 1/8*": [27, 56, 90, 163, 166, 167, 192, 197, 203, 300, 301, 305], "ζ = 1/4": [60, 101, 149, 150, 164, 169, 172, 191, 212, 292, 293, 304], "ζ = 3/8*": [96, 132, 135, 143, 151, 162, 180, 197, 212, 284, 298, 303], "ζ = 1/2": [118, 127, 134, 134, 161, 161, 162, 209, 211, 282, 302, 302]}, "(ζ, ζ, ζ)": {"ζ = 0": [0, 0, 0, 166, 166, 166, 200, 200, 200, 305, 305, 305], "ζ = 1/8*": [47, 47, 111, 161, 167, 167, 190, 190, 208, 296, 303, 303], "ζ = 1/4*": [86, 86, 144, 159, 159, 165, 165, 170, 224, 288, 303, 303], "ζ = 3/8*": [113, 113, 130, 136, 136, 142, 142, 163, 233, 305, 310, 310], "ζ = 1/2": [115, 115, 129, 129, 129, 137, 137, 137, 242, 314, 314, 314]}}, "density_of_states": {"bin_width_cm-1": 20, "percent_of_modes": [0, 0, 1, 2, 4, 7, 13, 19, 12, 10, 7, 2, 0, 0, 14, 11]}, "mean_frequency_cm-1": 189, "mean_frequency_by_element_cm-1": {"Cu": 161, "Al": 273}, "debye_temperature_of_the_mean_frequency_K": 362, "widest_gap_cm-1": 40, "branch_groups": [{"branches": 9, "range_cm-1": [0, 242], "kinetic_energy_percent": {"Cu": 95}}, {"branches": 3, "range_cm-1": [282, 314], "kinetic_energy_percent": {"Al": 84, "Cu": 16}}], "zero_point_energy_meV_per_atom": 35.1, "vibrational_free_energy_meV_per_atom": {"50 K": 35, "100 K": 32, "200 K": 16, "298 K": -10, "600 K": -133, "1000 K": -356}, "vibrational_entropy_J_per_K_mol_atoms": {"50 K": 2.0, "100 K": 8.7, "200 K": 21.3, "298 K": 30.1, "600 K": 46.9, "1000 K": 59.5}, "isochoric_heat_capacity_J_per_K_mol_atoms": {"50 K": 5.3, "100 K": 14.3, "200 K": 21.2, "298 K": 23.1, "600 K": 24.5, "1000 K": 24.8}, "isochoric_specific_heat_at_298_K_J_per_g_K": 0.425, "mean_on_site_force_constant_N_per_m": {"Cu": 106, "Al": 124}, "rms_displacement_along_one_axis_at_298_K_Å": {"Cu": 0.083, "Al": 0.08}, "rms_displacement_along_one_axis_at_0_K_Å": {"Cu": 0.043, "Al": 0.051}}, "measured": ["Measured on Cu3Al (phase not stated): heat capacity 97.24 J/(mol K) (290 to 373 K, mean over 17-100 C).", "Measured on Cu3Al (phase not stated): heat capacity 97.24 J/(mol K), or 24.31 J/(K·mol of atoms) (290 to 373 K, mean over 17-100 C)."], "ground_state": {"method": "r²SCAN", "program": "dft", "energy_above_hull_meV_per_atom": 11, "magnetic_order": "none"}, "notes_on_the_results": {"notes": ["The zone's boundary is listed only where a wave doubles the cell. The softest mode there has 100% of its kinetic energy on Cu. Cu moves furthest.", "The remaining notes are on the crystal's structure and ground state.", "The crystal lies 11 meV per atom above another structure of this formula, one from the Materials Project in space group Pmmn."]}, "run_times": {"this_property": ["r²SCAN single point (4 atoms, 3,456 k-points): 11 s on 4 vCPUs (AMD EPYC).", "r²SCAN single point, 10 runs: from 26 s (4 atoms, 3,456 k-points) to 96 s (16 atoms, 864 k-points) on 16 vCPUs (AMD EPYC), summing to 9.9 min.", "phonopy, phonon spectrum and thermal properties from given force constants (4 atoms): 1 s on 4 vCPUs (AMD EPYC).", "phonopy, phonon density of states from given force constants (4 atoms): 2 s on 4 vCPUs (AMD EPYC).", "phonopy, phonon dispersion from given force constants (4 atoms): 1 s on 4 vCPUs (AMD EPYC).", "Together these used 2.7 vCPU-hours."]}}